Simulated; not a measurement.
{"formula": "Ni2PtCu", "space_group": "I4/mmm", "property": "magnetic moments under pressure", "method": {"name": "r²SCAN, from cells of slightly less and more volume with the shape and atoms relaxed, at 0 K", "program": "dft", "known_error": "In our tests of r²SCAN on three strongly magnetic metals, the net moment's fall with pressure was within 12% of the measured one in two of them, but three times too small in YFe₂, and in 29 crystals whose d ln m/d ln V was 1 or more, another meta-GGA found no magnetic order in half, and typically differed by a factor of two in the rest."}, "notes": ["The values leave out spin–orbit coupling.", "The remaining notes are on the crystal's structure and ground state.", "r²SCAN can give a metal moments that are too large, or that the real one lacks, and can choose the wrong order."], "structure": {"cell": {"a": 3.651, "c": 7.237}, "sites": [["Ni", "4d", 0, 0.5, 0.25], ["Pt", "2a", 0, 0, 0], ["Cu", "2b", 0, 0, 0.5]], "relaxed_in": "r²SCAN", "starting_structure": "a calculated one from the Alexandria database"}, "values": {"log_moment_slope_with_log_volume": 1.04, "hydrostatic_bulk_modulus_GPa": 213}, "ground_state": {"method": "r²SCAN", "program": "dft", "energy_above_hull_meV_per_atom": 44, "magnetic_order": "ferromagnetic"}, "notes_on_the_results": {"notes": ["With 2% less and more volume (steps of 0.02 in ln V), and the shape and atoms relaxed, in the same magnetic order, the pressure changes by +4.48 and −4.04 GPa, which is a bulk modulus of 213 GPa. Each 1% of volume changes a by 0.34% and c by 0.32%.", "The integral of the spin density's size, which is 0.52 μB per atom, changes by −2.10% when squeezed and by +2.06% when stretched, so d ln m/d ln V is 1.04. The net moment changes by −0.032 and +0.031 μB per formula unit."]}, "run_times": {"this_property": ["r²SCAN relaxation in a fixed cell, 5 runs (4 atoms, 4,500 k-points, spin-polarised, 1 step): 7 to 20 s each on 16 vCPUs, summing to 69 s."]}}